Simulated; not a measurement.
{"formula": "NbCo4Ir", "space_group": "F-43m", "property": "magnetocrystalline anisotropy and orbital moments", "method": {"name": "r²SCAN with spin–orbit coupling, by second variation with a local stand-in for r²SCAN's exchange–correlation kernel in the spins' response", "program": "dft", "known_error": "We haven't tested its orbital moments against measurements."}, "notes": ["Orbital moments are means over a site's atoms, within atomic spheres, in second variation, and positive where parallel to the atom's spin.", "The finest k-mesh has 512 points, with 53 empty bands and a smearing of 0.1 eV.", "The remaining notes are on the crystal's structure and ground state.", "r²SCAN puts the magnetic metals Cr, Fe and Co too low in energy beside many of their compounds, so one that has been made can seem unstable, most of all where that element is among its competing phases.", "r²SCAN can give a metal moments that are too large, or that the real one lacks, and can choose the wrong order."], "values": {"anisotropy_constant_MJ_per_m3": null, "spin_magnetisation_T": 1.18, "orbital_moments_μB": {"spins along a": {"Nb": 0.004, "Co": 0.055, "Ir": 0.085}}}, "structure": {"cell": {"a": 6.674}, "sites": [["Nb", "4a", 0, 0, 0], ["Co", "16e", 0.6246, 0.6246, 0.6246], ["Ir", "4c", 0.25, 0.25, 0.25]], "relaxed_in": "r²SCAN", "starting_structure": "a calculated one from the Alexandria database"}, "ground_state": {"method": "r²SCAN", "program": "dft", "energy_above_hull_meV_per_atom": 16, "magnetic_order": "ferromagnetic"}, "notes_on_the_results": {"notes": ["Spin–orbit coupling is added to the collinear state by second variation. In r²SCAN the spin moments within atomic spheres are Nb −0.34, Co 1.96, Ir 0.53 μB.", "The crystal and its order are cubic, so to second order in the coupling no direction is favoured. The fourth-order constant that is left isn't calculated. In a metal it is usually some hundredths of a MJ/m³, but can be much more where an atom has a large orbital moment."]}, "run_times": {"this_property": ["r²SCAN single point with force-theorem magnetic anisotropy (6 atoms, 8×8×8 k-mesh, spin-polarised): 48 s on 4 vCPUs (AMD EPYC)."]}}